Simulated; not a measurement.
{"formula": "Cr2O3", "space_group": "R-3c", "property": "the optical frequencies, with the atoms that move in each", "method": {"name": "lattice dynamics at Γ, starting from the crystal as relaxed in RPBE", "program": "our DFT code", "run_in": "RPBE", "as_run": ["Our DFT code calculated the vibrations at Γ by perturbation theory in RPBE, for the relaxed crystal, in its magnetic order."], "in_general": "The harmonic frequencies at the zone centre of the primitive cell are calculated in the ground state's own method and magnetic order, for a metal or an insulator. They leave out the longitudinal shift, anharmonicity and the rest of the zone, so they can't show that a crystal is stable. Against 15 or more crystals' measurements, r²SCAN's and HSE06's highest frequency was typically 2 or 3% off, more if soft. Our DFT code gives the force constants, or VASP the forces on displaced atoms, from which our own scripts take them. The scripts impose the crystal's symmetry and the acoustic sum rule, and find the modes."}, "notes": ["Our DFT code calculated the vibrations at Γ by perturbation theory in RPBE, for the relaxed crystal, in its magnetic order."], "structure": {"cell": {"a": 4.999, "c": 13.893}, "sites": [["Cr", "12c", 0, 0, 0.1541], ["O", "18e", 0.3093, 0, 0.25]], "relaxed_in": "RPBE", "starting_structure": "a measured one from the Crystallography Open Database"}, "values": {"lowest_optical_vibration_at_Γ_in_cm⁻¹": 234, "highest_vibration_at_Γ_without_the_longitudinal_shift_in_cm⁻¹": 593}, "notes_on_the_results": {"notes": ["Optical vibrations at Γ in cm⁻¹, each with the element that has the largest share of its kinetic energy: 234 (98% Cr), 251 (94% Cr), 251 (×2, 92% Cr), 275 (×2, 98% Cr), 316 (×2, 61% Cr), 354 (×2, 58% O), 375 (82% O), 382 (99% Cr), 411 (×2, 97% O), 435 (98% O), 465 (×2, 100% O), 465 (87% O), 472 (×2, 78% O), 479 (94% O), 541 (×2, 95% O), 550 (99% O), 560 (×2, 91% O), 593 (100% O). In a polar crystal these are the transverse frequencies.", "Each element's frequency in cm⁻¹, if one of its atoms moved in every primitive cell, all in step, with the other atoms held, as a root mean square over sites and directions: Cr 291 and O 461. The root mean square of all the frequencies at Γ, with the three acoustic ones as zero, is 402 cm⁻¹."]}, "run_times": {"this_calculation": ["Our DFT code, RPBE DFPT Γ-point phonons with their ground state (10 atoms, 196 k-points, spin-polarised): 3.4 min on 16 vCPUs (Intel Xeon)."]}}